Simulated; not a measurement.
{"property": "migration barrier of a dopant or an impurity", "host": "Ni", "host_structure": "fcc", "guest": "F", "defect": "interstitial F", "definition": "The highest point of the lowest path that was found on which the guest can travel without end in at least one direction, counted from the defect's lowest form (a form is a relaxed local minimum). As for diffusion in equilibrium, the path needn't pass through that form, though a guest that starts there has to get out of it first. The guest may take a host atom's site while that atom stays beside it (within 3.3 Å for the lowest form, unless the path has a lower one, and about 4.7 Å on the way). It leaves out the energy to form the defect, and any trapping at others.", "method": "Plane-wave PAW DFT in our DFT code, on the host's r²SCAN lattice, with the supercell fixed and all atoms free. Forms were relaxed from many starts and joined by climbing-image elastic bands, in r²SCAN at 420 eV, in 108 sites with 2×2×2 k-points. In all it took 15 relaxations and 14 bands in r²SCAN. r²SCAN's barrier is from single points on the deciding structures, at 520 eV with 5×5×5 k-points. The moments were free, from one start in which none was reversed. There is no zero-point, thermal, spin–orbit or added dispersion term.", "known_errors": "r²SCAN missed 13 measured barriers of H, C, N and O in elemental metals by 0.18 eV on average (at worst 0.60 too high). No compound was checked. The search can miss a lower form or path. A second one, with other random starts and twice the effort, moved 3 of 97 barriers by over 0.1 eV. VASP, on the same structures, came within 0.02 eV of 18 r²SCAN barriers of closed-shell defects in hosts with a gap, on average, and 0.11 at worst.", "migration_barrier_eV": {"r2SCAN": 0.83}, "r2SCAN_barrier_is_for_travel": "in all three dimensions", "directions": {"about": "These are r²SCAN's as relaxed, and those by extent count from form A. Directions and planes are in the conventional cell, and stand for their equivalents, which together may span more dimensions than one path does. All but the lowest had a lighter search, and so are upper bounds.", "r2SCAN_barriers_by_extent_of_travel_eV": {"in all three dimensions": 0.84}}, "path": {"about": "Structures and energies here are r²SCAN's as relaxed, before the final single points, and energies count from form A. A letter stands for all of a form's copies by symmetry, and a hop may be taken either way. Up to five of the lowest forms are listed, with those on the path. Other atoms than those named may lie well off their sites.", "forms": {"A": {"r2SCAN_energy_eV": 0.0, "is": "F between the sites. Nearest to the guest are 4 Ni at 1.85 Å."}}, "hops": [{"hop": 1, "between": ["A", "A"], "largest_moves": "F by 1.7 Å", "r2SCAN_energies_along_it_eV": [0.0, 0.29, 0.77, 0.84, 0.76, 0.28, 0.0], "is_the_highest": true, "its_moments_or_occupations_change_on_the_way": true}], "a_sequence_of_hops_that_repeats": [1], "at_the_highest_saddle": "Nearest to the guest are 4 Ni at 1.85 to 1.99 Å and 2 Ni at 2.24 Å."}, "r2SCAN_as_relaxed_by_sites_in_the_supercell_eV": {"108": 0.84}, "structures": {"about": "The cells are the host's r²SCAN ones. The atoms are those within 4.5 Å of the guest, in Å from it, as r²SCAN relaxed them. The saddle needn't lie beside the lowest form.", "space_group": "Fm-3m (225)", "conventional_cell_ang": [[3.478, 0.0, 0.0], [0.0, 3.478, 0.0], [0.0, 0.0, 3.478]], "supercell_ang": [[0.0, -10.433, 0.0], [-10.433, 0.0, 0.0], [0.0, 0.0, -10.433]], "lowest_form": ["F 0.00 0.00 0.00", "Ni -1.07 -1.07 1.06", "Ni 1.06 -1.07 -1.07", "Ni 1.07 1.07 1.07", "Ni -1.07 1.06 -1.07", "Ni 0.88 -0.88 2.63", "Ni 2.63 -0.88 0.88", "Ni -0.88 0.88 2.63", "Ni 2.63 0.88 -0.88", "Ni -0.88 2.64 0.88", "Ni 0.88 2.64 -0.88", "Ni 0.88 -2.64 0.88", "Ni -2.64 0.88 0.88", "Ni 0.88 0.88 -2.64", "Ni -0.88 -2.64 -0.88", "Ni -2.64 -0.88 -0.88", "Ni -0.88 -0.88 -2.64", "Ni 2.67 0.87 2.67", "Ni 0.87 2.67 2.67", "Ni 2.67 2.67 0.87", "Ni -0.88 -2.68 2.67", "Ni 2.67 -2.68 -0.88", "Ni -2.68 -0.88 2.67", "Ni 2.67 -0.88 -2.68", "Ni -2.68 2.67 -0.88", "Ni -0.88 2.67 -2.68", "Ni 0.87 -2.68 -2.68", "Ni -2.68 -2.68 0.87", "Ni -2.68 0.87 -2.68"], "highest_saddle": ["F 0.00 0.00 0.00", "Ni -0.41 -1.80 0.00", "Ni 1.80 0.42 0.00", "Ni -0.38 0.39 1.91", "Ni -0.38 0.39 -1.91", "Ni -2.21 0.35 0.00", "Ni -0.35 2.21 0.00", "Ni 1.45 -1.45 1.76", "Ni 1.45 -1.45 -1.76", "Ni -2.07 -1.44 1.75", "Ni -2.07 -1.44 -1.75", "Ni 1.44 2.07 1.75", "Ni 1.44 2.07 -1.75", "Ni -2.07 2.08 1.75", "Ni -2.07 2.08 -1.75", "Ni 1.47 -3.21 0.00", "Ni 3.21 -1.47 0.00", "Ni -0.31 -3.23 1.80", "Ni -0.31 -3.23 -1.80", "Ni 3.23 0.31 1.80", "Ni 3.23 0.31 -1.80", "Ni -0.31 -1.44 3.49", "Ni -0.31 -1.44 -3.49", "Ni 1.44 0.31 3.49", "Ni 1.44 0.31 -3.49", "Ni -2.13 -3.25 0.00", "Ni 3.26 2.13 0.00", "Ni -3.80 -1.44 0.00", "Ni 1.44 3.81 0.00", "Ni -2.07 0.31 3.51", "Ni -2.07 0.31 -3.51", "Ni -0.31 2.08 3.51", "Ni -0.31 2.08 -3.51", "Ni -3.81 0.31 1.76", "Ni -3.81 0.31 -1.76", "Ni -0.31 3.81 1.76", "Ni -0.31 3.81 -1.76", "Ni -3.81 2.08 0.00", "Ni -2.07 3.82 0.00"]}, "warnings_in_any_run_including_those_set_aside": {"cutoff_below_recommended": "The cutoff of 420 eV is below the recommended 500 eV.", "changed_orbitals": "An atom's p, d or f electrons moved to other orbitals or atoms between two SCF runs.", "neb_electronic_states": "The barrier may be based on energies from two different electronic states."}, "run_times": ["a stretch of the search, which is many r²SCAN relaxations and elastic bands, in our DFT code, 5 runs (109 atoms): 3,204 to 7,310 s each on 32 vCPUs (AMD EPYC).", "r²SCAN single point, at the higher cutoff and on the finer mesh, in our DFT code, 2 runs (109 atoms): 192 to 216 s each on 16 vCPUs (AMD EPYC).", "r²SCAN single point, at the higher cutoff and on the finer mesh, in our DFT code, 4 runs (109 atoms): 844 to 1,875 s each on 32 vCPUs (AMD EPYC, Intel Xeon)."]}